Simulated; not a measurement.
{"formula": "TaNi4Ga", "space_group": "C2/m", "property": "orbital make-up of the electronic states", "method": {"name": "r²SCAN, with Löwdin's projections of the states", "program": "our DFT code", "known_error": "In our tests on 61 crystals, our DFT code and VASP agreed within 0.05 eV on a centre and 1 point on a share nine times in ten, but another choice of orbitals often changes a share by 10 to 60% of itself, and typically moves a centre by 0.1 eV, or by 0.3 for an early metal's d and 0.7 for a metal's p."}, "notes": ["Our DFT code projects the states on free atoms' orbitals, made orthogonal by Löwdin's method, and our own script averages over energy, so counts and shares are approximate.", "A shell's centre is the mean energy of the middle 80% of its filled states, over all its element's atoms, and its marks are the means around their 10% and 90% points. Its count includes its share of the bonds, so a formally empty shell has one too.", "Energies are from the Fermi level, and states are counted down to −12 eV, or −17 for Ta 5d, Ga 4s and Ga 4p. A shell may have gaps between its marks, so its centre is a mean and needn't be a level. Weight in a distant band can pull a mark far out, and the centre too.", "Densities of states are of both spins, and are converged to about 5%, except beside narrow peaks and in dips. Those at the Fermi level are averaged over about 0.1 eV, so beside a steep edge they take in its tail.", "The rest of the states lies in shells that aren't named, such as most elements' outer s, or in no orbital, as between the atoms. Most metals' empty p shells aren't projected on, so their neighbours' counts and shares take in part of that weight.", "These states are calculated without spin–orbit coupling, which would split Ta 5d."], "values": {"filled_shells": {"Ta 5d": {"electrons_per_atom": 4.2, "centre_eV": -3.17, "lower_mark_eV": -5.6, "upper_mark_eV": -0.7}, "Ni 3d": {"electrons_per_atom": 8.8, "centre_eV": -2.03, "lower_mark_eV": -3.8, "upper_mark_eV": -0.7}, "Ga 4s": {"electrons_per_atom": 1.2, "centre_eV": -7.88, "lower_mark_eV": -9.5, "upper_mark_eV": -3.8}, "Ga 4p": {"electrons_per_atom": 2.7, "centre_eV": -4.1, "lower_mark_eV": -6.5, "upper_mark_eV": -1.3}}, "states_at_the_fermi_level_per_eV_per_atom": 0.43, "mean_states_per_eV_per_atom_in_ranges_from_the_fermi_level": {"−1.5 to 0 eV": 1.53, "−0.3 to 0 eV": 0.56, "0 to 0.3 eV": 0.62, "0 to 1.5 eV": 0.42}, "shares_at_the_fermi_level_percent": {"Ni 3d": 58, "Ta 5d": 23, "Ga 4p": 7, "Ga 4s": 1, "the rest": 12}, "states_at_the_fermi_level_per_eV_per_atom_of_its_element": {"Ta 5d": 0.58, "Ni 3d": 0.37, "Ga 4s": 0.024, "Ga 4p": 0.17}}, "structure": {"cell": {"a": 4.371, "b": 7.817, "c": 4.371, "beta": 103.8}, "sites": [["Ta", "2a", 0, 0, 0], ["Ni", "4g", 0, 0.3338, 0], ["Ni", "4h", 0, 0.1682, 0.5], ["Ga", "2d", 0, 0.5, 0.5]], "relaxed_in": "r²SCAN", "starting_structure": "a calculated one from the Alexandria database"}, "ground_state": {"method": "r²SCAN", "program": "our DFT code", "energy_above_hull_meV_per_atom": 84, "magnetic_order": "none"}, "notes_on_the_results": {"notes": ["Within 1.5 eV of the Fermi level the density of states, per eV and atom and averaged over about 0.1 eV, is highest (2.69) at −0.90 eV. Within 1.5 eV of the Fermi level it is lowest (0.30) at +0.75 eV."]}, "run_times": {"this_property": ["Our DFT code, r²SCAN single point with density of states (6 atoms, 900 k-points, 5,184-point k-mesh for the density of states): 37 s on 16 vCPUs (Intel Xeon)."]}}